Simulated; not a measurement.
{"formula": "Ba2BiPaS6", "space_group": "C2/m", "property": "effective masses", "method": {"name": "r²SCAN+rVV10 without spin–orbit coupling or phonons, as the bare bands' conductivity masses, averaged over each edge's carriers at 300 K", "program": "The DFT code and BoltzTraP2 26.3.1"}, "notes": ["A carrier's mass is the harmonic mean over directions.", "The distance to the next band is the least at one k-point, among the states within 0.1 eV of the edge.", "In reality an actinide's 5f bands are much changed by spin–orbit coupling and by correlation, which are left out, so the figures for any edge that is made of them are only a rough guide.", "Coordinates of k are in the reciprocal axes of the conventional cell.", "The remaining notes are on the crystal's structure and ground state.", "Few compounds of Pa have been made, so a missing competing phase is likelier than usual.", "Without spin–orbit coupling, the gap in r²SCAN+rVV10 of a compound of Pb, Bi or Po can be far wider than the real one, as it is in PbTe and Bi₂Te₃.", "With spin–orbit coupling a gap in r²SCAN+rVV10 is usually too narrow, so it needn't be nearer the real one than the gap without."], "caution": "Some of these results are doubtful; see the notes after them.", "values": {"electron_mass_mₑ": 8.6, "electron_masses_by_direction_mₑ": {"at 19° from c": 6.5, "at 19° from the normal to the bc plane": 9.3, "along b": 12}, "electron_density_of_states_mass_mₑ": 9.4, "effective_density_of_conduction_states_at_300_K_per_cm3": 7.2e+20, "conduction_bottom_at": "zone-boundary point k = (0.5, 0.5, −0.5)", "distance_to_the_next_conduction_band_eV": 0.01, "hole_mass_mₑ": 2.8, "hole_masses_by_direction_mₑ": {"at 23° from the normal to the ab plane": 2.0, "along b": 2.9, "at 3° from [10−1]": 4.5}, "hole_density_of_states_mass_mₑ": 9.7, "effective_density_of_valence_states_at_300_K_per_cm3": 7.6e+20, "valence_top_at": "zone-boundary point k = (1, 0, −0.5)", "distance_to_the_next_valence_band_eV": 0.17}, "structure": {"cell": {"a": 12.702, "b": 7.29, "c": 7.507, "beta": 125.64}, "sites": [["Ba", "4i", 0.2501, 0, 0.7346], ["Bi", "2a", 0, 0, 0], ["Pa", "2d", 0, 0.5, 0.5], ["S", "4i", 0.2578, 0, 0.1573], ["S", "8j", 0.0574, 0.2535, 0.3154]], "relaxed_in": "r²SCAN+rVV10", "starting_structure": "a calculated one from the Alexandria database"}, "ground_state": {"method": "r²SCAN+rVV10", "program": "dft", "energy_above_hull_meV_per_atom": 5, "magnetic_order": "none"}, "notes_on_the_results": {"on_the_method": {"known_error": "We have no test on bands as narrow as its electrons', whose masses depend strongly on the functional, and whose real carriers often hop as small polarons."}}, "run_times": {"this_property": ["r²SCAN+rVV10 single point with band energies, 6 runs (10 atoms, 36 k-points): from 11 s (bands at 164 k-points) to 25 s (bands at 320 k-points) on 16 vCPUs, summing to 89 s.", "BoltzTraP2, band interpolation and Boltzmann transport (10 atoms, 9 bands, 743 irreducible k-points): 32 s on 4 vCPUs (Intel Xeon).", "Together these used 26 vCPU-minutes."]}}